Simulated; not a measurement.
{"material": "amorphous Ge₂₃As₇Se₃₉S₃₁", "nominal_atomic_percent": {"As": 7.0, "Ge": 23.0, "S": 31.0, "Se": 39.0}, "how_its_cells_were_made": "A learned potential (a NEP) cooled 6 melts of about 100 atoms (starting temperature 1200 K) at 0.7 K/ps, under 0.3 GPa, and another, PET-MAD, annealed them. VASP, in r²SCAN+rVV10 without spin, then relaxed each glass's atoms and volume at 0 K. The melts were cooled under a load, which was chosen to bring six trial glasses near their measured densities. So fast a quench leaves more disorder than a real glass has, and the composition may really crystallise or unmix.", "cell": "Number 3 of 6. One cell's values scatter about the glass's.", "atoms_in_the_cell": {"As": 6, "Ge": 23, "S": 31, "Se": 39}, "structure": {"method": "A learned potential's quench, last relaxed in r²SCAN+rVV10 by our DFT code.", "cubic_cell_side_angstrom": 14.183, "positions_angstrom": {"As": [[7.37, 0.13, 4.62], [6.76, 10.6, 10.75], [12.41, 8.27, 13.36], [9.78, 13.72, 13.17], [11.18, 6.55, 4.35], [2.33, 12.28, 6.68]], "Ge": [[9.31, 7.67, 2.09], [14.05, 0.88, 10.49], [3.25, 9.37, 5.84], [6.65, 6.65, 4.64], [11.1, 8.05, 9.86], [1.84, 0.14, 1.88], [10.36, 5.31, 8.77], [12.12, 13.86, 7.54], [3.54, 5.73, 10.84], [8.17, 12.46, 7.69], [13.7, 11.45, 1.58], [11.62, 5.04, 1.4], [1.48, 4.17, 8.38], [2.91, 2.86, 2.5], [9.5, 0.17, 10.24], [5.7, 3.28, 4.57], [5.51, 7.96, 12.66], [3.32, 5.83, 4.16], [6.58, 4.72, 12.1], [7.55, 14.05, 1.33], [12.29, 10.9, 4.67], [12.77, 3.19, 7.24], [3.22, 2.32, 10.75]], "S": [[5.31, 1.64, 11.32], [2.52, 4.07, 11.92], [3.38, 7.55, 12.08], [12.12, 6.03, 9.92], [1.86, 0.74, 11.5], [5.83, 7.17, 6.68], [10.97, 1.17, 8.92], [11.4, 8.11, 2.65], [6.13, 13.46, 2.88], [2.02, 2.01, 0.65], [5.58, 5.18, 10.15], [12.93, 1.3, 6.17], [11.34, 9.38, 6.08], [9.12, 3.81, 9.88], [5.43, 9.14, 6.33], [12.54, 4.99, 3.44], [10.82, 4.19, 6.89], [6.94, 8.33, 10.98], [10.11, 12.46, 11.23], [4.01, 4.29, 5.64], [8.95, 1.36, 1.47], [1.9, 4.84, 2.75], [1.99, 10.18, 7.5], [5.79, 1.37, 5.71], [13.6, 10.15, 10.91], [9.4, 5.54, 1.34], [13.91, 13.66, 1.74], [9.07, 1.37, 12.05], [8.56, 9.32, 0.73], [5.74, 2.78, 12.94], [6.62, 9.46, 1.51]], "Se": [[7.7, 4.53, 4.8], [7.98, 10.31, 8.65], [5.32, 9.93, 13.98], [8.91, 4.92, 11.8], [3.44, 12.75, 1.08], [9.32, 7.39, 8.41], [0.91, 10.37, 14.17], [12.57, 3.06, 12.78], [12.94, 5.94, 13.83], [12.53, 9.74, 8.98], [3.36, 11.42, 4.64], [13.54, 12.49, 5.84], [7.59, 12.65, 13.69], [13.95, 13.25, 9.02], [6.86, 12.25, 5.73], [4.32, 13.05, 7.97], [0.35, 4.53, 6.35], [12.14, 2.77, 0.93], [11.37, 11.22, 1.1], [1.97, 7.45, 5.25], [10.31, 12.55, 6.66], [14.1, 8.14, 11.65], [2.34, 1.1, 4.0], [7.44, 0.01, 9.07], [14.09, 10.0, 3.41], [5.01, 6.95, 2.98], [3.09, 2.46, 8.38], [10.67, 11.98, 3.23], [13.66, 3.21, 9.58], [12.68, 7.64, 5.92], [2.2, 6.31, 8.98], [2.13, 12.2, 13.4], [5.27, 3.08, 2.26], [4.45, 10.26, 10.21], [6.19, 6.13, 13.97], [10.38, 8.53, 12.07], [8.26, 8.28, 4.17], [12.61, 0.7, 12.35], [3.59, 12.43, 10.1]]}}, "density": {"method": "The volume that VASP's r²SCAN+rVV10 gave after the learned potential's quench.", "known_error": "It was about 4% under the measured density in 32 chalcogenide glasses and films.", "g_per_cm3": 3.6}, "thermal_conductivity": {"method": "Calculated by the harmonic theory of Allen and Feldman, in r²SCAN+rVV10 without spin, by our plane-wave PAW DFT code. That relaxed the cell's atoms again at its volume, to 0.003 eV/Å, and found its force constants by perturbation theory, at 300 eV and Γ. They were interpolated to 4×4×4 wavevectors, with the long-ranged forces of the Born charges. A mode's diffusivity sums its couplings to the others by the heat flux, and we gave that sum's delta function a Gaussian's standard deviation of 0.49 meV, which is four spacings of the lower half of the modes. The modes have Bose–Einstein statistics, and the structure is frozen at every temperature. Anharmonicity, the long free paths of sound waves, any electrons' heat and a film's interfaces are left out.", "known_error": "It usually reads low, and it failed its check on changes. For about 35 chalcogenide glasses and films at room temperature, it gave a median of about 0.75 of the measured value, and 0.6 to 1.15 for eight in ten. Most bulk selenides read about 0.7, as did Ge₂Sb₂Te₅, the best-measured film, while one laboratory's films and two Te-rich glasses mostly read high. It followed the changes among bulk Ge–Ga–Se glasses, but among like tellurides it did worse than assuming none. Other temperatures are unchecked, and many such glasses soften or crystallise below 600 K.", "at_300_k_w_per_m_k": 0.141, "along_x_y_and_z_at_300_k_w_per_m_k": [0.143, 0.152, 0.129], "by_temperature_w_per_m_k": {"100 K": 0.124, "150 K": 0.133, "200 K": 0.137, "250 K": 0.14, "300 K": 0.141, "400 K": 0.143, "500 K": 0.143, "600 K": 0.144}}, "dielectric_response": {"method": "Perturbation theory in r²SCAN+rVV10 by our DFT code, on one shifted k-point, with the ions' part from the harmonic modes at Γ. One soft mode can dominate that part in a cell.", "known_error": "These weren't checked against measurements, and defect levels in a quenched cell's gap can inflate them. In 99 chalcogenide cells the electronic constant was a median 6% above that of a method in VASP, and the static one 9%.", "electronic_dielectric_constant": 5.87, "static_dielectric_constant": 7.96, "mean_born_charges_e": {"As": 1.91, "Ge": 2.52, "S": -1.15, "Se": -0.86}}, "run_times": ["r²SCAN+rVV10 relaxation, perturbation theory with a field and Allen–Feldman sums in our DFT code (99 atoms): 781 s on 16 vCPUs (AMD EPYC)."]}